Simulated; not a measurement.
{"formula": "Hf2Zn2Ga", "space_group": "C2/m", "property": "plasma frequency and Fermi velocity", "method": {"name": "r²SCAN", "program": "The DFT code and BoltzTraP2 26.3.1", "known_error": "In our tests on 28 metals, its plasma frequencies missed the measured ones by 13% in the median and were mostly too high, most of all in the magnets Fe and FeSn, at 1.7 and 2.6 times the measured."}, "notes": ["BoltzTraP2 interpolated the bands from 884 irreducible k-points. The sums over the Fermi surface are at 300 K, without spin–orbit coupling. The plasma frequency is Drude's, unscreened. All electrons are taken to have one mean free path λ, which isn't calculated. Correlations that make electrons heavier are left out."], "structure": {"cell": {"a": 9.977, "b": 4.075, "c": 9.503, "beta": 116.5}, "sites": [["Hf", "4i", 0.0001, 0, 0.3172], ["Hf", "4i", 0.1807, 0, 0.0918], ["Zn", "4i", 0.3628, 0, 0.439], ["Zn", "4i", 0.4693, 0, 0.1121], ["Ga", "4i", 0.2794, 0, 0.6675]], "relaxed_in": "r²SCAN", "starting_structure": "a calculated one from the Alexandria database"}, "values": {"plasma_frequency_eV": 3.3, "rms_fermi_velocity_1e5_m_per_s": 4.49, "resistivity_times_mean_free_path_1e-16_ohm_m2": 21.3, "lowest_plasma_frequency_eV": 2.83, "highest_plasma_frequency_eV": 3.89, "resistivity_times_mean_free_path_along_best_axis_1e-16_ohm_m2": 16.3, "resistivity_times_mean_free_path_along_worst_axis_1e-16_ohm_m2": 27.7}, "ground_state": {"method": "r²SCAN", "program": "dft", "energy_above_hull_meV_per_atom": 62, "magnetic_order": "none"}, "notes_on_the_results": {"notes": ["The plasma frequency is 3.89 eV at 4° from c, 3.10 along b and 2.83 at 4° from the normal to the bc plane, with a root mean square of 3.30. On their own k-mesh, these sums have 0.36 states per eV and atom at the Fermi level.", "The resistivity times λ is 16.3 × 10⁻¹⁶ Ω m² at 3° from c, 23.2 along b and 27.7 at 3° from the normal to the bc plane, with a harmonic mean of 21.3."]}, "run_times": {"this_property": ["r²SCAN single point with band energies, 5 runs (10 atoms, 288 k-points): from 24 s (bands at 134 k-points) to 45 s (bands at 884 k-points) on 16 vCPUs (Intel Xeon), summing to 2.6 min.", "BoltzTraP2, band interpolation and Boltzmann transport, 3 runs (10 atoms, 7 bands): from 3 s (134 irreducible k-points) to 6 s (884 irreducible k-points) on 4 vCPUs (AMD EPYC), summing to 14 s.", "Together these used 43 vCPU-minutes."]}}